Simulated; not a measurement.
{"formula": "K2BaPuO4", "space_group": "P2/m", "property": "relaxed structure and formation energy", "method": {"name": "r²SCAN", "program": "dft", "known_error": "On compounds of Pa to Cm in our tests, with or without rVV10, it missed over 50 measured formation enthalpies by 0.07 to 0.08 eV per atom and 147 volumes by 2.2% on average."}, "notes": ["A learned potential took the relaxation's first steps, and DFT finished it. No distortion of lower symmetry was looked for, except any that an order of spins or orbitals brings, so the crystal may be unstable against one.", "The values with spin–orbit coupling rest on a further run, with no atom moved and the spins started along c. All the others leave it out. With Pa to Cm we haven't tested the coupling's effect on the formation energy against measurement, and it can differ much between functionals and between programs.", "The hull is built from a list of measured and predicted phases of these elements, in the same method. Most of those were relaxed by a learned potential and then loosely by DFT, which in a few left the potential's cell as it was.", "In our tests the cohesive energies of Th to Cm missed by up to 1 eV per atom.", "The density takes Pu's mass number as 244.", "A label such as K1 counts that element's sites, in the structure's order.", "The formation energy is relative to bcc K, bcc Ba, distorted δ-Pu (not its usual form, antiferromagnetic in r²SCAN, unlike the real metal) and O₂ molecules.", "Our list of phases has no other structure of this formula, so none was compared.", "A partly filled 5f shell has several states in r²SCAN, and a calculation can end in one that is up to 0.1 eV per atom above the lowest, with another gap and another ranking of the magnetic orders.", "The moments on plutonium are the spins alone, without the orbital moment, which opposes the spin and is usually as large or larger. The real moments on plutonium, and their order, may be quite different, or they may vanish.", "Plutonium has no stable isotope, so this crystal is radioactive.", "Its gap is called direct or indirect in the zone of the magnetic cell, which is twice as large as the crystal's primitive cell and folds its bands. r²SCAN puts the filled 5f levels of plutonium too high and the empty ones too low, so the real gap may be much wider than r²SCAN's, as it was by 1.5 to 2 eV in our tests of three dioxides.", "With spin–orbit coupling a gap in r²SCAN is usually too narrow, so it needn't be nearer the real one than the gap without.", "r²SCAN can choose the wrong magnetic order, or give one to a crystal that really has none."], "values": {"formation_energy_eV_per_atom": -2.579, "energy_above_hull_meV_per_atom": 30, "cohesive_energy_eV_per_atom": 4.87, "band_gap_eV": 1.27, "gap_is_direct": false, "least_direct_gap_eV": 1.35, "density_g_per_cm3": 5.84, "volume_Å3_per_atom": 18.62, "magnetic_order": "antiferromagnetic", "kind_of_order_is_decided_in_this_method": true, "net_moment_μB_per_formula_unit": 0.0, "formation_energy_with_spin_orbit_eV_per_atom": -2.593, "band_gap_with_spin_orbit_eV": 1.07, "dimensions_of_bonding": 3, "is_polar": false, "nearest_neighbours_Å": {"Pu–O": 2.15, "Ba–O": 2.63, "K–O": 2.73}, "neighbours": {"K1": "6 O (4 at 2.89 and 2 at 3.28 Å) [KO₆ octahedron, uneven bonds, angles 79 to 101°]", "K2": "6 O (4 at 2.73 and 2 at 2.80 Å)", "Ba": "6 O (4 at 2.63 and 2 at 2.68 Å)", "Pu": "6 O (2 at 2.15 and 4 at 2.37 Å) [PuO₆ octahedron, uneven bonds, angles 79 to 101°]", "O1": "1 Pu at 2.15 Å, 2 Ba at 2.63 Å and 3 K (2 at 2.73 and 1 at 3.28 Å)", "O2": "2 Pu at 2.37 Å (101° apart), 1 Ba at 2.68 Å and 3 K (1 at 2.80 and 2 at 2.89 Å)"}, "shortest_distances_of_other_pairs_Å": {"K–K": 3.67, "Ba–Ba": 3.67, "Pu–Pu": 3.67, "K–Ba": 3.74, "K–Pu": 3.74, "Ba–Pu": 3.77}, "lowest_mixture_of_other_formulas": [{"formula": "K2PuO3", "space_group": "C2/c", "share_of_atoms": 0.75, "formation_energy_eV_per_atom": -2.559, "structure_is_by_analogy": true}, {"formula": "BaO", "space_group": "Fm-3m", "share_of_atoms": 0.25, "formation_energy_eV_per_atom": -2.759, "structure_is_from": "the Materials Project"}], "energy_above_that_mixture_meV_per_atom": 30}, "structure": {"cell": {"a": 6.598, "b": 3.665, "c": 6.596, "beta": 110.9}, "sites": [["K", "1a", 0, 0, 0], ["K", "1e", 0.5, 0.5, 0], ["Ba", "1f", 0, 0.5, 0.5], ["Pu", "1g", 0.5, 0, 0.5], ["O", "2m", 0.2924, 0, 0.6889], ["O", "2n", 0.2937, 0.5, 0.3043]], "relaxed_in": "r²SCAN", "before_relaxation": {"source": "a calculated one from the Alexandria database", "space_group": "P2/m", "cell": {"a": 6.646, "b": 3.683, "c": 6.71, "beta": 111.16}, "sites": [["K", "1a", 0, 0, 0], ["K", "1e", 0.5, 0.5, 0], ["Ba", "1f", 0, 0.5, 0.5], ["Pu", "1g", 0.5, 0, 0.5], ["O", "2m", 0.2969, 0, 0.6871], ["O", "2n", 0.2932, 0.5, 0.305]]}}, "notes_on_the_results": {"notes": ["Through its 6 O, Ba shares edges with 2 Ba and 4 Pu. Through its 6 O, Pu shares edges with 4 Ba and 2 Pu. That count leaves out K."]}, "run_times": {"relaxation_and_ground_state": ["The learned potential PET-OMat, first guess at the structure, which DFT may not use (8 atoms): 11 s on 4 vCPUs (AMD EPYC).", "r²SCAN single point, 6 runs (8 atoms, spin-polarised): from 38 s (140 k-points, light settings) to 64 s (120 k-points, light settings) on 4 vCPUs (Intel Xeon), summing to 5.0 min.", "r²SCAN single point, 12 runs (spin-polarised): from 13 s (16 atoms, 64 k-points, light settings) to 38 s (32 atoms, 30 k-points, light settings) on 16 vCPUs (Intel Xeon), summing to 4.6 min.", "r²SCAN relaxation, 2 runs (spin-polarised): 42 s (8 atoms, 120 k-points, 7 steps) and 49 s (16 atoms, 5×5×5 k-mesh, 4 steps) on 16 vCPUs (Intel Xeon).", "r²SCAN single point with band energies, 3 runs (16 atoms, 5×5×5 k-mesh, spin-polarised): from 32 s (bands at 10 k-points) to 48 s (bands at 89 k-points) on 16 vCPUs (Intel Xeon), summing to 1.9 min.", "r²SCAN single point with band energies (16 atoms, 3×3×3 k-mesh, bands at 11 k-points, spin-polarised): 43 s on 4 vCPUs (Intel Xeon).", "r²SCAN+SOC single point with band energies, 2 runs (16 atoms, 3×3×3 k-mesh): 1.9 min (bands at 11 k-points) and 5.4 min (with a search for the band edges over many further k-points) on 16 vCPUs (Intel Xeon).", "Together these used 4.5 vCPU-hours."]}}